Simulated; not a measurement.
{"formula": "CaLaIn2", "space_group": "P4/mmm", "property": "optical response and colour of a metal", "method": {"name": "r²SCAN", "program": "dft", "known_error": "In our tests on 21 metals, its reflectance near 633 nm missed the measured one by 4 percentage points in the median, but by 19 to 28 in copper, TiN and AuAl₂, and in an earlier test by 38 in VN."}, "notes": ["The spectrum is that of independent particles, without local fields or spin–orbit coupling. The free electrons' damping isn't calculated, but taken as 0.1 eV. The transitions between bands are smeared by 0.1 eV, and their lifetimes, which would smooth peaks and dips, are left out.", "A reflectance is a flat surface's at normal incidence, and the colour is that of its mirror reflection in daylight. They and ε are means over polarisations. The film is free-standing and has that mean ε, and the sunlight is AM1.5G. The sphere is far smaller than the wavelength, and a value for a range is a mean over photon energy.", "r²SCAN misplaces the f levels of La, so the transitions from or to them are unreliable.", "The lowest plasmon is taken as the first energy at which ε₁ rises through zero with an ε₂ under 2, or under 5 if that zero is sharp. The strongest peak of energy loss can lie far higher. Over 8 eV ε₁ often grazes zero, so the plasmon can be many eV wide, and another zero could have counted. Its energy hasn't been tested against measurement."], "structure": {"cell": {"a": 5.48, "c": 4.001}, "sites": [["Ca", "1a", 0, 0, 0], ["La", "1c", 0.5, 0.5, 0], ["In", "2e", 0, 0.5, 0.5]], "relaxed_in": "r²SCAN", "starting_structure": "a calculated one from the Alexandria database"}, "values": {"unscreened_plasma_energy_of_free_electrons_eV": 4.09, "least_unscreened_plasma_energy_over_polarisations_eV": 3.77, "polarisation_of_plasmon_and_onset": "along c", "lowest_plasmon_eV": 10.16, "interband_onset_eV": null, "reflectance_percent": {"450 nm": 60, "550 nm": 64, "633 nm": 62, "650 nm": 62}, "permittivity_at_633_nm": {"ε1": -7.0, "ε2": 23}, "interband_ε2": {"0.5 eV": 50, "0.75 eV": 12, "1 eV": 21, "1.25 eV": 27, "1.5 eV": 28, "2 eV": 22, "3 eV": 7.5, "5 eV": 5.4}, "plasmonic_quality_−ε1/ε2_at_633_nm": 0.3, "colour_CIELAB": {"L*": 84, "a*": -3, "b*": 3, "C*": 4}, "sunlight_absorbed_by_an_opaque_piece_percent": 39, "daylight_through_a_10_nm_film_percent": 22, "width_of_hyperbolic_range_eV": 0.0, "absorption_of_a_small_sphere_in_water_um2_per_um3": {"400 to 700 nm": 20, "700 to 1350 nm": 5.1}, "mean_interband_ε2_from_800_to_2500_nm": 24}, "ground_state": {"method": "r²SCAN", "program": "dft", "energy_above_hull_meV_per_atom": 19, "magnetic_order": "none"}, "notes_on_the_results": {"notes": ["The free electrons' plasma energy is 4.09 eV (3.8 across c and 4.7 along c). The plasmon is given for light polarised along c, where the crystal conducts best. That polarisation's ε₁ first rises through zero at 0.95 eV, but with an ε₂ of 13 that is too damped to count as a plasmon. The lowest zero that is sharp, or has little loss, is the plasmon at 10.16 eV.", "Up to 8 eV, the mean ε₂ of the transitions between bands has local peaks of 29 at 1.4 eV, 8.7 at 3.9 eV and 5.8 at 5.4 eV. For light polarised along c, the ε₂ of the transitions between bands is already over 1 at 0.3 eV, the lowest energy that is looked at, so no onset is given. A clear window, in which it stays under 1 just above the plasmon, is looked for only where the plasmon lies under 5 eV.", "At 633 nm, depending on the polarisation, it reflects 60% across c and 65% along c, a contrast of 5 points.", "Between 0.5 and 5 eV, a small sphere of it in water absorbs with its most prominent peak at 4.54 eV, where its cross-section for each volume is 113 μm² per μm³ and ε is −2.8 + 4.0i for the polarisation that absorbs most. The sphere's plasmon needs ε₁ near −3.5 and a small ε₂.", "From 1.43 eV to 1.68 eV, ε₁ is negative for one polarisation and positive for another, and that is the widest of several such stretches. But to count as hyperbolic it has to be larger in size than ε₂ in both, and no such range is 0.05 eV wide. Within that stretch it comes nearest at 1.62 eV, where ε is −0.69 + 26i across c and 0.85 + 31i along c.", "The remaining notes are on the crystal's structure and ground state.", "Another structure of this formula, one built by analogy with a form of CaCeIn₂, in space group Fm-3m, lies 12 meV per atom below the crystal."]}, "run_times": {"this_property": ["r²SCAN single point with independent-particle optics (4 atoms, 504 k-points, 252-point k-mesh for the optics, 75 bands, k·p interpolation between the k-points): 40 s on 4 vCPUs (Intel Xeon)."]}}